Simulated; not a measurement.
{"subject": "A step of wet etching: the Si–N bond of Si(CH₃)(NH₂)₂–NHSiH₃, attacked in water by H₂PO₄⁻, with 3 further water molecules", "context": "The cluster is a free molecule that stands for one site of SiCN, with no lattice to hold it. The etchant is met in hot phosphoric acid. Clusters and etchants are crossed systematically, so this needn't be a workable etch, and one step's rate isn't a film's etch rate.", "cluster_smiles": "C[Si:1](N)(N)[NH:2][SiH3]", "etchant_smiles": "[O-:3]P(O)(O)=O", "numbered_atoms": "1 is the centre, 2 leaves it, and 3 or an atom like it attacks. Protons on N, O, S and halogens are free to move, so the names are of the starting forms.", "total_charge": -1, "method": {"search": "A learned potential (OrbMol-v2), with a correction for the solvent that we fitted to DFT, searched at random for the complexes, intermediates and saddles, with protons passing directly or by way of the other molecules. It kept only paths on which the named etchant breaks the named bond, though a water may bind the centre too, and which leave the cluster's other bonds whole. So an attack by another of the molecules, on another bond or on a capping group may be faster. Most of that search ran on a quicker network that we taught to copy the potential, which then refined the lowest. All structures are closed shells, so no path by way of radicals, or of the solid's own electrons and holes, was searched.", "structures_and_vibrations": "B3LYP-D4 in PySCF, in a C-PCM continuum of water with SMD's radii (but at least 2 Å for metals), then converged the lowest candidates, followed each saddle downhill to both its ends by relaxations in short steps, and gave the vibrations, by differences of its forces. Its basis is def2-SVP on H to F, and def2-TZVP on heavier atoms without the main groups' f functions, with diffuse functions on N, chalcogens and halogens. Every structure, vibration and energy here is from DFT or beyond. ", "energies": "Final energies are single points by PySCF, in the def2-TZVPD basis with density fitting, in SMD's continuum of water at 25 °C, with SMD18's radii for Br and I and at least 2 Å for each metal. Elements past Kr have def2's scalar-relativistic core potentials, and there is no other relativity, no spin–orbit coupling and no counterpoise correction. The second continuum is C-PCM, with 1.2 times the van der Waals radii (1.32 Å for H, and at least 2.4 Å for metals) and no surface tensions. The values in a vacuum are on the same structures. There most ions with two or more negative charges don't bind their last electrons, which only the basis holds in. CCSD(T) is a composite estimate of its basis limit in a vacuum, with ωB97M-V's solvation energy added: Hartree–Fock in quadruple zeta, MP2's correlation extrapolated from triple and quadruple zeta (both by PySCF), and Psi4's DLPNO-CCSD(T) less its local MP2 in triple zeta, with its normal cut-offs, but for a tight one on pairs and looser ones on triples. The bases are jun-cc-pV(n+d)Z for H, B to F and Al to Cl, cc-pwCVnZ for the d block, and aug-cc-pwCVnZ less its highest diffuse shell for the heavier p block, with core potentials from Cu on. The d block's outer cores and the heavier p block's d shells are correlated, and other cores are frozen. On 14 small reactions of ours, the local approximation was 0.014 eV (0.6% of their mean size) from canonical CCSD(T) on average, and at most 0.04 eV (3%), and bound every complex a little too weakly.", "charges_and_bond_orders": "Charges, Wiberg's bond orders (both in intrinsic atomic orbitals) and frontier levels are ωB97M-V's in SMD. Atoms are numbered by their lines in that point's own structure, and angles are in degrees.", "free_energies": "A free energy adds to each method's energy the zero-point and thermal terms of a rigid rotor and harmonic oscillator, with Grimme's free-rotor entropy for soft modes, at 1 mol/L. Each state is the lowest arrangement that was found for it, with no symmetry number or entropy of conformers, so values are for one bond. Changes of conformer and of hydrogen bonds, the moves of protons away from an intermediate's centre or within the reactants' and products' complexes, and a metal's uptake of water are all taken to be fast.", "barriers_and_rates": "The barrier is the largest rise in free energy along the path, from the separate reactants, their complex, or any intermediate that is reached before that rise's top. B3LYP-D4, with estimated thermal terms, judges which minima off the path are so reached. But where such a minimum seemed deep enough to raise the barrier, and its way in lay within about 30 kJ/mol of that top, ωB97M-V at 25 °C settles it for all methods. Every method's barrier is along the path that is lowest by ωB97M-V, which needn't be its own lowest. Rates are Eyring's, with no tunnelling or recrossing. The continuum is that of pure water at 25 °C at every temperature, which is a rough stand-in for a hot or concentrated bath, and its own entropy is counted in the energy. Bringing molecules together costs a gas's entropy here, so a barrier from the separate reactants probably grows too fast with temperature, by roughly 15 kJ/mol in 100 K, and these rates give no reliable activation energy."}, "known_errors": "These calculations missed their check against measurements, in every method. On 31 measured rates of molecules in water, ωB97M-V's barriers are 13 kJ/mol (17%) off on average, which is over a hundredfold in rate. It orders 49 of 53 clearly different pairs of molecules' rates rightly, but its differences are about as far off as the measured ones are large. Against 19 etch rates of Si, Ge and their compounds, each taken as one site's barrier, it's 27 kJ/mol (30%) off, and orders only 16 of 21 clear pairs rightly, so it doesn't predict selectivities. Its 22 activation energies are 30 kJ/mol (51%) too low on average. No molecule tested an oxidation, fluoride's attack on Si, or any bond of Si or Ge but Si–O, and nothing tested HfO₂, ZrO₂, a low-k film or any III–V compound but AlN. For Si–N bonds, ωB97M-V's barriers are 38 kJ/mol (40%) too low on average against six etch rates of silicon nitride, and they wrongly make it faster than silica in dilute HF. In our own tests, three new searches in place of the one, with an earlier and less thorough way of following them up, moved 102 barriers by 4 kJ/mol (6%) on average, 13 of them by over 10, and by at most 26. Converging and vibrating the structures again in a triple-zeta basis on every atom moved 21 smaller cases' barriers by 1.2 kJ/mol (1.4%) on average, and by at most 4. The forces leave out the grid's response. Adding it, on a finer grid, moved 34 structures' free energies by 0.3 kJ/mol on average (0.4% of a typical barrier), and by at most 3.", "separate_reactants": {"about": "The zero of every level is the cluster alone at 1 mol/L, and the etchant together with its waters at 1 mol/L, each in the continuum.", "cluster": {"centre": "Si2", "centre's_charge": 1.68, "centre's_neighbours": [{"atoms": "Si2–N5", "group": "NH(Si), which leaves", "length_ang": 1.739, "bond_order": 0.75, "charge": -1.2, "hydrogen_bonds_accepted": 0}, {"atoms": "Si2–C1", "group": "CH₃", "length_ang": 1.864, "bond_order": 0.79, "charge": -0.93, "angle_from_the_leaving_atom": 107}, {"atoms": "Si2–N3", "group": "NH₂", "length_ang": 1.724, "bond_order": 0.81, "charge": -1.04, "hydrogen_bonds_accepted": 0, "angle_from_the_leaving_atom": 103}, {"atoms": "Si2–N4", "group": "NH₂", "length_ang": 1.727, "bond_order": 0.82, "charge": -1.05, "hydrogen_bonds_accepted": 0, "angle_from_the_leaving_atom": 118}], "highest_filled_eV": -9.227, "lowest_empty_eV": 0.889}, "etchant_with_its_waters": {"molecules": "H₂PO₄⁻ + 3 H₂O", "highest_filled_eV": -10.132}}, "mechanism": "associative: the centre takes a new group, and the bond breaks afterwards", "lowest_path_found": [{"point": "the reactants' complex", "molecules": "Si₂CH₁₂N₃⁺ + HPO₄²⁻ + 3 H₂O", "free_energy_at_25_C_kJ_per_mol": {"ωB97M-V": 13.1, "PBE0-D3(BJ)": 1.9, "r²SCAN-D4": 3.7, "LC-ωPBE-D3(BJ)": 4.8, "ωB97M-V in C-PCM": 28.2}, "energy_without_thermal_terms_by_ωB97M-V_kJ_per_mol": -52.9, "centre": "Si2", "centre's_charge": 1.7, "centre's_neighbours": [{"atoms": "Si2–N5", "group": "NH(Si), which leaves", "length_ang": 1.699, "bond_order": 0.87, "charge": -1.19, "hydrogen_bonds_accepted": 0}, {"atoms": "Si2–C1", "group": "CH₃", "length_ang": 1.846, "bond_order": 0.84, "charge": -0.92, "angle_from_the_leaving_atom": 113}, {"atoms": "Si2–N3", "group": "NH₂", "length_ang": 1.723, "bond_order": 0.82, "charge": -1.01, "hydrogen_bonds_accepted": 1, "angle_from_the_leaving_atom": 111}, {"atoms": "Si2–N4", "group": "NH₃", "length_ang": 1.835, "bond_order": 0.58, "charge": -0.8, "hydrogen_bonds_accepted": 0, "angle_from_the_leaving_atom": 107}]}, {"point": "saddle 1", "what": "Between the two ends of its descents, Si2–O7 forms.", "unstable_mode_per_cm": "83i", "that_mode_mostly_changes": ["Si2–O7"], "free_energy_at_25_C_kJ_per_mol": {"ωB97M-V": 27.0, "PBE0-D3(BJ)": 27.5, "r²SCAN-D4": 23.0, "LC-ωPBE-D3(BJ)": 23.2, "ωB97M-V in C-PCM": 35.9}, "energy_without_thermal_terms_by_ωB97M-V_kJ_per_mol": -47.0, "centre": "Si2", "centre's_charge": 1.64, "centre's_neighbours": [{"atoms": "Si2–N5", "group": "NH(Si), which leaves", "length_ang": 1.729, "bond_order": 0.8, "charge": -1.17, "hydrogen_bonds_accepted": 0}, {"atoms": "Si2–C1", "group": "CH₃", "length_ang": 1.894, "bond_order": 0.77, "charge": -0.91, "angle_from_the_leaving_atom": 100}, {"atoms": "Si2–N3", "group": "NH₃", "length_ang": 1.875, "bond_order": 0.52, "charge": -0.79, "hydrogen_bonds_accepted": 0, "angle_from_the_leaving_atom": 109}, {"atoms": "Si2–N4", "group": "NH₂", "length_ang": 1.706, "bond_order": 0.88, "charge": -1.02, "hydrogen_bonds_accepted": 0, "angle_from_the_leaving_atom": 131}, {"atoms": "Si2–O7", "group": "O(P)", "length_ang": 2.204, "bond_order": 0.23, "charge": -1.0, "hydrogen_bonds_accepted": 1, "angle_from_the_leaving_atom": 78}]}, {"point": "intermediate 1", "what": "an adduct", "molecules": "Si₂CH₁₃PN₃O₄⁻ + 3 H₂O", "free_energy_at_25_C_kJ_per_mol": {"ωB97M-V": -15.5, "PBE0-D3(BJ)": -16.6, "r²SCAN-D4": -19.5, "LC-ωPBE-D3(BJ)": -20.6, "ωB97M-V in C-PCM": -6.4}, "energy_without_thermal_terms_by_ωB97M-V_kJ_per_mol": -90.1, "centre": "Si2", "centre's_charge": 1.66, "centre's_neighbours": [{"atoms": "Si2–N5", "group": "NH(Si), which leaves", "length_ang": 1.743, "bond_order": 0.77, "charge": -1.17, "hydrogen_bonds_accepted": 0}, {"atoms": "Si2–C1", "group": "CH₃", "length_ang": 1.879, "bond_order": 0.78, "charge": -0.91, "angle_from_the_leaving_atom": 120}, {"atoms": "Si2–N3", "group": "NH₂", "length_ang": 1.759, "bond_order": 0.74, "charge": -0.99, "hydrogen_bonds_accepted": 1, "angle_from_the_leaving_atom": 120}, {"atoms": "Si2–N4", "group": "NH₃", "length_ang": 2.113, "bond_order": 0.35, "charge": -0.77, "hydrogen_bonds_accepted": 0, "angle_from_the_leaving_atom": 86}, {"atoms": "Si2–O7", "group": "O(P)", "length_ang": 1.776, "bond_order": 0.51, "charge": -0.99, "hydrogen_bonds_accepted": 0, "angle_from_the_leaving_atom": 88}]}, {"point": "saddle 2", "what": "Between the two ends of its descents, H22 moves from O10 to N5.", "unstable_mode_per_cm": "706i", "that_mode_mostly_changes": ["N5–H22", "O10–H22"], "free_energy_at_25_C_kJ_per_mol": {"ωB97M-V": 7.6, "PBE0-D3(BJ)": -1.7, "r²SCAN-D4": -5.1, "LC-ωPBE-D3(BJ)": -3.7, "ωB97M-V in C-PCM": 20.1}, "energy_without_thermal_terms_by_ωB97M-V_kJ_per_mol": -54.9, "centre": "Si2", "centre's_charge": 1.66, "centre's_neighbours": [{"atoms": "Si2–N5", "group": "NH(Si), which leaves", "length_ang": 1.91, "bond_order": 0.54, "charge": -1.09, "hydrogen_bonds_accepted": 1}, {"atoms": "Si2–C1", "group": "CH₃", "length_ang": 1.875, "bond_order": 0.8, "charge": -0.91, "angle_from_the_leaving_atom": 98}, {"atoms": "Si2–N3", "group": "NH₂", "length_ang": 1.742, "bond_order": 0.8, "charge": -1.0, "hydrogen_bonds_accepted": 1, "angle_from_the_leaving_atom": 92}, {"atoms": "Si2–N4", "group": "NH₃", "length_ang": 2.053, "bond_order": 0.39, "charge": -0.77, "hydrogen_bonds_accepted": 0, "angle_from_the_leaving_atom": 172}, {"atoms": "Si2–O11", "group": "O(P)", "length_ang": 1.704, "bond_order": 0.64, "charge": -0.99, "hydrogen_bonds_accepted": 0, "angle_from_the_leaving_atom": 90}], "other_changing_bonds": [{"atoms": "N5–H22", "length_ang": 1.385, "bond_order": 0.34}, {"atoms": "O10–H22", "length_ang": 1.141, "bond_order": 0.49}]}, {"point": "intermediate 2", "what": "an adduct", "molecules": "Si₂CH₁₃PN₃O₄⁻ + 3 H₂O", "free_energy_at_25_C_kJ_per_mol": {"ωB97M-V": -10.4, "PBE0-D3(BJ)": -11.5, "r²SCAN-D4": -14.9, "LC-ωPBE-D3(BJ)": -19.8, "ωB97M-V in C-PCM": 12.4}, "energy_without_thermal_terms_by_ωB97M-V_kJ_per_mol": -87.5, "centre": "Si2", "centre's_charge": 1.67, "centre's_neighbours": [{"atoms": "Si2–N5", "group": "NH₂(Si), which leaves", "length_ang": 2.025, "bond_order": 0.41, "charge": -0.94, "hydrogen_bonds_accepted": 0}, {"atoms": "Si2–C1", "group": "CH₃", "length_ang": 1.872, "bond_order": 0.79, "charge": -0.91, "angle_from_the_leaving_atom": 92}, {"atoms": "Si2–N3", "group": "NH₂", "length_ang": 1.713, "bond_order": 0.86, "charge": -1.02, "hydrogen_bonds_accepted": 0, "angle_from_the_leaving_atom": 90}, {"atoms": "Si2–N4", "group": "NH₃", "length_ang": 1.979, "bond_order": 0.44, "charge": -0.77, "hydrogen_bonds_accepted": 0, "angle_from_the_leaving_atom": 173}, {"atoms": "Si2–O11", "group": "O(P)", "length_ang": 1.68, "bond_order": 0.65, "charge": -0.99, "hydrogen_bonds_accepted": 0, "angle_from_the_leaving_atom": 86}]}, {"point": "saddle 3", "what": "Between the two ends of its descents, Si2–N5 breaks.", "unstable_mode_per_cm": "88i", "that_mode_mostly_changes": ["Si2–N5"], "free_energy_at_25_C_kJ_per_mol": {"ωB97M-V": 8.2, "PBE0-D3(BJ)": 5.4, "r²SCAN-D4": 1.6, "LC-ωPBE-D3(BJ)": 3.4, "ωB97M-V in C-PCM": 30.1}, "energy_without_thermal_terms_by_ωB97M-V_kJ_per_mol": -66.5, "centre": "Si2", "centre's_charge": 1.72, "centre's_neighbours": [{"atoms": "Si2–N5", "group": "NH₂(Si), which leaves", "length_ang": 2.631, "bond_order": 0.14, "charge": -0.99, "hydrogen_bonds_accepted": 0}, {"atoms": "Si2–C1", "group": "CH₃", "length_ang": 1.851, "bond_order": 0.84, "charge": -0.91, "angle_from_the_leaving_atom": 86}, {"atoms": "Si2–N3", "group": "NH₂", "length_ang": 1.723, "bond_order": 0.82, "charge": -1.01, "hydrogen_bonds_accepted": 1, "angle_from_the_leaving_atom": 80}, {"atoms": "Si2–N4", "group": "NH₃", "length_ang": 1.876, "bond_order": 0.55, "charge": -0.78, "hydrogen_bonds_accepted": 0, "angle_from_the_leaving_atom": 171}, {"atoms": "Si2–O11", "group": "O(P)", "length_ang": 1.625, "bond_order": 0.76, "charge": -0.98, "hydrogen_bonds_accepted": 0, "angle_from_the_leaving_atom": 78}]}, {"point": "the products' complex", "molecules": "SiCH₁₀PN₂O₅⁻ + SiH₅N + 2 H₂O", "free_energy_at_25_C_kJ_per_mol": {"ωB97M-V": -56.4, "PBE0-D3(BJ)": -59.8, "r²SCAN-D4": -67.1, "LC-ωPBE-D3(BJ)": -63.6, "ωB97M-V in C-PCM": -36.7}, "energy_without_thermal_terms_by_ωB97M-V_kJ_per_mol": -127.2, "centre": "Si2", "centre's_charge": 1.73, "centre's_neighbours": [{"atoms": "Si2–N5", "group": "NH₂(Si), which leaves", "length_ang": 3.783, "bond_order": 0, "charge": -1.01, "hydrogen_bonds_accepted": 1}, {"atoms": "Si2–C1", "group": "CH₃", "length_ang": 1.87, "bond_order": 0.81, "charge": -0.91}, {"atoms": "Si2–N3", "group": "NH₃", "length_ang": 1.978, "bond_order": 0.43, "charge": -0.77, "hydrogen_bonds_accepted": 0}, {"atoms": "Si2–N4", "group": "NH₃", "length_ang": 2.008, "bond_order": 0.42, "charge": -0.77, "hydrogen_bonds_accepted": 0}, {"atoms": "Si2–O11", "group": "O(P)", "length_ang": 1.667, "bond_order": 0.69, "charge": -1.01, "hydrogen_bonds_accepted": 0}, {"atoms": "Si2–O13", "group": "OH", "length_ang": 1.654, "bond_order": 0.76, "charge": -0.94, "hydrogen_bonds_accepted": 0}]}], "other_minima": [{"point": "intermediate 3", "what": "an adduct", "molecules": "Si₂CH₁₃PN₃O₄⁻ + 3 H₂O", "free_energy_at_25_C_kJ_per_mol": {"ωB97M-V": -30.7, "PBE0-D3(BJ)": -33.1, "r²SCAN-D4": -37.2, "LC-ωPBE-D3(BJ)": -39.4, "ωB97M-V in C-PCM": -11.2}, "energy_without_thermal_terms_by_ωB97M-V_kJ_per_mol": -108.0, "centre": "Si2", "centre's_charge": 1.67, "centre's_neighbours": [{"atoms": "Si2–N5", "group": "NH(Si), which leaves", "length_ang": 1.735, "bond_order": 0.79, "charge": -1.17, "hydrogen_bonds_accepted": 0}, {"atoms": "Si2–C1", "group": "CH₃", "length_ang": 1.869, "bond_order": 0.81, "charge": -0.91, "angle_from_the_leaving_atom": 121}, {"atoms": "Si2–N3", "group": "NH₃", "length_ang": 1.994, "bond_order": 0.43, "charge": -0.77, "hydrogen_bonds_accepted": 0, "angle_from_the_leaving_atom": 89}, {"atoms": "Si2–N4", "group": "NH₃", "length_ang": 1.999, "bond_order": 0.43, "charge": -0.77, "hydrogen_bonds_accepted": 0, "angle_from_the_leaving_atom": 91}, {"atoms": "Si2–O11", "group": "O(P)", "length_ang": 1.668, "bond_order": 0.68, "charge": -1.0, "hydrogen_bonds_accepted": 0, "angle_from_the_leaving_atom": 124}]}], "ways_into_side_wells": [{"from": "intermediate 1", "to": "intermediate 3", "point": "saddle 4", "what": "Between the two ends of its descents, H27 moves from O10 to N3.", "unstable_mode_per_cm": "832i", "that_mode_mostly_changes": ["N3–H27", "O10–H27"], "free_energy_at_25_C_kJ_per_mol": {"ωB97M-V": -14.9, "PBE0-D3(BJ)": -21.3, "r²SCAN-D4": -23.7, "LC-ωPBE-D3(BJ)": -27.3, "ωB97M-V in C-PCM": 3.5}, "energy_without_thermal_terms_by_ωB97M-V_kJ_per_mol": -69.2, "centre": "Si2", "centre's_charge": 1.67, "centre's_neighbours": [{"atoms": "Si2–N5", "group": "NH(Si), which leaves", "length_ang": 1.731, "bond_order": 0.81, "charge": -1.16, "hydrogen_bonds_accepted": 0}, {"atoms": "Si2–C1", "group": "CH₃", "length_ang": 1.871, "bond_order": 0.8, "charge": -0.91, "angle_from_the_leaving_atom": 124}, {"atoms": "Si2–N3", "group": "NH₂", "length_ang": 1.809, "bond_order": 0.65, "charge": -0.91, "hydrogen_bonds_accepted": 1, "angle_from_the_leaving_atom": 123}, {"atoms": "Si2–N4", "group": "NH₃", "length_ang": 2.105, "bond_order": 0.36, "charge": -0.77, "hydrogen_bonds_accepted": 0, "angle_from_the_leaving_atom": 87}, {"atoms": "Si2–O11", "group": "O(P)", "length_ang": 1.777, "bond_order": 0.52, "charge": -1.0, "hydrogen_bonds_accepted": 0, "angle_from_the_leaving_atom": 89}], "other_changing_bonds": [{"atoms": "N3–H27", "length_ang": 1.363, "bond_order": 0.36}, {"atoms": "O10–H27", "length_ang": 1.159, "bond_order": 0.48}]}], "net_reaction": {"about": "That bond's reaction with the neutral reagent, between separate molecules in the continuum with no explicit water, each at 1 mol/L but for water, which is pure. The form of C[Si](N)(N)OP(=O)(O)O that is used has NH₃(Si) and O(P) in place of the named form's NH₂(Si) and OH(P), since none was found that is clearly lower by ωB97M-V. Against eight measured equilibria, ωB97M-V's net reactions are 28 kJ/mol (109%) too favourable for the four in which HF replaces a borate's OH, and 6 (47%) off on average for the rest.", "smiles": "C[Si](N)(N)N[SiH3] + O=P(O)(O)O >> C[Si](N)(N)OP(=O)(O)O + N[SiH3]", "free_energy_at_25_C_kJ_per_mol": {"ωB97M-V": -76.3, "PBE0-D3(BJ)": -77.9, "r²SCAN-D4": -81.2, "LC-ωPBE-D3(BJ)": -80.3, "CCSD(T)": -74.8, "ωB97M-V in C-PCM": -67.0}, "energy_without_thermal_terms_by_ωB97M-V_kJ_per_mol": -87.2}, "other_saddles_or_held_points": {"about": "These are the structures' own B3LYP-D4 energies, with no thermal terms, above the reactants' complex. None is on the paths above.", "list": [{"between": ["the products' complex", "an adduct"], "is_a_saddle": true, "energy_kJ_per_mol": -26.1, "changing_bonds_ang": ["Si–N 2.79"]}, {"between": ["intermediate 3", "an adduct"], "is_a_saddle": true, "energy_kJ_per_mol": -2.1, "changing_bonds_ang": ["Si–O 2.65"]}, {"between": ["an adduct", "an adduct"], "is_a_saddle": true, "energy_kJ_per_mol": 0.6, "changing_bonds_ang": ["N–H 1.33", "O–H 1.20"]}, {"between": ["an adduct", "an adduct"], "is_a_saddle": true, "energy_kJ_per_mol": 3.5, "changing_bonds_ang": ["O–H 1.22", "O–H 1.20"]}, {"between": ["an adduct", "an adduct"], "is_a_saddle": true, "energy_kJ_per_mol": 39.4, "changing_bonds_ang": ["N–H 1.29", "O–H 1.22"]}, {"between": ["the reactants' complex", "an adduct"], "is_a_saddle": true, "energy_kJ_per_mol": 47.8, "changing_bonds_ang": ["Si–O 2.47"]}, {"between": ["intermediate 1", "an adduct"], "is_a_saddle": true, "energy_kJ_per_mol": 58.9, "changing_bonds_ang": ["O–H 1.30", "O–H 1.49", "O–H 1.04", "O–H 1.15"]}]}, "starts_in_the_search": 9866, "series": ["Si–NHSiH₃, with NH₂ or CH₃ on the centre, in which what changes is the number of CH₃ groups on the centre", "Si(CH₃)(NH₂)₂–NHSiH₃ with each etchant"], "structures_ang": {"the separate cluster": ["C -0.803 -0.212 -2.099", "Si 0.226 -0.008 -0.558", "N 0.788 1.567 -0.137", "N 1.670 -0.920 -0.812", "N -0.777 -0.439 0.795", "Si -0.579 0.009 2.448", "H -1.707 0.415 -2.049", "H -0.234 0.074 -2.998", "H -1.126 -1.260 -2.221", "H 0.125 2.284 0.151", "H 1.556 1.983 -0.659", "H 1.611 -1.806 -1.311", "H 2.357 -0.991 -0.062", "H -1.529 -1.103 0.607", "H 0.823 -0.178 2.911", "H -0.931 1.430 2.718", "H -1.470 -0.845 3.276"], "the reactants' complex": ["C 0.635 2.586 1.928", "Si -0.124 1.054 1.232", "N -1.514 0.428 2.035", "N -0.795 1.541 -0.404", "N 1.015 -0.174 0.949", "Si 2.741 -0.147 1.073", "O 0.940 -0.651 -2.889", "P -0.098 -1.513 -2.183", "O -1.369 -0.724 -1.844", "O 0.451 -2.299 -1.001", "O -0.548 -2.694 -3.234", "O -2.979 -1.321 0.249", "O 1.414 1.874 -2.179", "O -1.290 -3.556 0.653", "H -0.132 3.370 2.031", "H 1.434 2.971 1.273", "H 1.062 2.393 2.924", "H -2.245 1.094 2.293", "H -1.328 -0.178 2.836", "H -1.132 0.695 -0.947", "H -0.037 1.934 -1.004", "H 0.687 -0.984 0.392", "H 3.403 0.476 -0.107", "H 3.144 0.624 2.273", "H 3.230 -1.543 1.186", "H -1.562 2.223 -0.362", "H 2.250 1.871 -1.690", "H -2.440 -1.160 -0.569", "H -2.542 -0.735 0.911", "H -0.918 -2.334 -4.057", "H 1.265 0.918 -2.439", "H -2.004 -2.883 0.628", "H -0.616 -3.157 0.044"], "saddle 1": ["C 3.735 0.308 -0.679", "Si 1.911 0.074 -0.228", "N 2.159 -1.425 0.870", "N 1.283 -0.328 -1.763", "N 1.652 1.466 0.764", "Si 0.424 1.772 1.942", "O -0.207 -0.157 0.337", "P -1.120 -1.358 0.699", "O -1.533 -2.061 -0.703", "O -0.329 -2.420 1.442", "O -2.386 -0.887 1.392", "O -1.439 1.603 -1.339", "O -4.697 -0.524 0.138", "O -3.138 -0.414 -2.143", "H 4.129 -0.546 -1.255", "H 3.874 1.214 -1.293", "H 4.363 0.422 0.221", "H -2.112 -1.490 -1.280", "H 2.661 -1.162 1.726", "H 1.886 -0.357 -2.579", "H 0.316 -0.553 -1.961", "H 2.461 2.084 0.825", "H 0.206 0.683 2.926", "H 0.966 2.921 2.735", "H -0.888 2.242 1.436", "H -5.049 0.329 0.433", "H 1.264 -1.899 1.161", "H -1.909 2.242 -0.784", "H -0.972 1.006 -0.697", "H 2.742 -2.127 0.401", "H -3.840 -0.644 0.642", "H -2.589 0.385 -1.954", "H -3.824 -0.398 -1.434"], "intermediate 1": ["C -1.350 -1.027 -2.389", "Si -0.588 -0.985 -0.672", "N 1.150 -0.765 -0.516", "N -0.155 -3.038 -0.919", "N -1.537 -1.462 0.710", "Si -2.343 -0.371 1.774", "O -0.938 0.707 -0.260", "P -0.613 2.164 -0.744", "O 0.693 2.166 -1.518", "O -1.796 2.782 -1.435", "O -0.420 2.979 0.631", "O 3.075 2.457 -0.377", "O 1.717 2.165 2.012", "O 1.736 -0.594 2.170", "H -0.625 -1.397 -3.133", "H -2.214 -1.712 -2.409", "H -1.697 -0.036 -2.715", "H 1.459 0.170 -0.789", "H 1.770 -1.450 -0.946", "H 0.420 -3.214 -1.748", "H 0.349 -3.438 -0.121", "H -1.659 -2.448 0.928", "H -3.395 0.465 1.140", "H -3.036 -1.228 2.782", "H -1.445 0.532 2.539", "H -1.006 -3.594 -1.037", "H 1.692 1.186 2.144", "H 0.349 2.652 1.187", "H 2.191 2.385 -0.837", "H 3.386 3.356 -0.558", "H 2.333 2.291 1.251", "H 1.504 -0.722 1.198", "H 0.992 -0.978 2.657"], "saddle 2": ["C -0.571 0.325 -2.656", "Si -0.359 -0.402 -0.941", "N -0.303 -2.115 -0.626", "N -2.398 -0.555 -0.755", "N 1.542 -0.255 -0.832", "Si 2.443 1.048 -1.577", "O -0.676 0.062 2.779", "P 0.112 0.897 1.785", "O 0.148 2.373 2.096", "O 1.562 0.305 1.614", "O -0.531 0.717 0.332", "O 2.398 3.747 1.513", "O -3.117 -0.888 2.133", "O -0.166 -2.626 2.234", "H 0.203 -0.059 -3.338", "H -1.553 0.109 -3.103", "H -0.461 1.422 -2.618", "H -1.119 -2.688 -0.832", "H 3.078 3.078 1.346", "H -2.689 -0.802 0.205", "H -2.828 -1.225 -1.398", "H 1.678 -0.018 0.526", "H 2.635 0.852 -3.037", "H 3.787 1.146 -0.950", "H 1.712 2.314 -1.349", "H -2.827 0.352 -0.954", "H 0.539 -2.630 -0.877", "H 1.579 3.220 1.713", "H -0.205 -2.503 1.256", "H -3.072 -1.822 2.385", "H -2.231 -0.519 2.389", "H -0.318 -1.710 2.560", "H 2.005 -1.148 -1.026"], "intermediate 2": ["C -0.818 -1.017 1.208", "Si 0.529 0.280 1.136", "N 1.548 0.637 2.465", "N -0.681 1.752 1.668", "N 1.893 -1.060 0.469", "Si 3.296 -0.362 -0.407", "O 0.600 2.474 -2.386", "P -0.176 1.429 -1.615", "O -0.377 0.124 -2.398", "O -1.496 1.948 -1.030", "O 0.760 1.053 -0.338", "O -3.654 0.576 -0.330", "O -2.818 -1.053 -2.506", "O 0.570 -2.274 -1.804", "H -1.657 -0.716 1.853", "H -1.220 -1.200 0.199", "H -0.425 -1.974 1.585", "H 1.323 1.332 3.171", "H 2.375 0.102 2.715", "H -1.288 1.543 2.464", "H -0.180 2.618 1.887", "H 2.186 -1.692 1.223", "H 3.689 0.920 0.208", "H 2.931 -0.205 -1.826", "H 4.418 -1.324 -0.284", "H -1.270 1.958 0.840", "H 1.386 -1.657 -0.217", "H -3.430 0.107 0.488", "H -1.924 -0.623 -2.500", "H -3.270 -0.605 -1.761", "H -2.821 1.077 -0.572", "H -0.209 -2.801 -1.576", "H 0.208 -1.368 -2.029"], "saddle 3": ["C -0.892 1.146 -2.097", "Si -0.544 -0.036 -0.716", "N -0.583 -1.735 -0.996", "N -2.133 0.035 0.279", "N 1.817 -0.373 -1.827", "Si 2.642 1.104 -2.270", "O -0.006 0.580 2.887", "P 1.160 0.513 1.886", "O 2.056 1.731 1.933", "O 1.905 -0.815 1.947", "O 0.450 0.577 0.414", "O -1.954 2.247 2.145", "O -1.618 -1.572 2.649", "O 0.479 -3.001 1.374", "H -0.514 0.764 -3.055", "H -1.978 1.305 -2.198", "H -0.425 2.124 -1.902", "H -1.502 -2.180 -0.981", "H -1.547 3.072 1.843", "H -2.980 -0.141 -0.271", "H -2.239 0.958 0.745", "H 2.210 -0.845 -1.010", "H 2.356 2.149 -1.263", "H 2.122 1.517 -3.594", "H 4.119 0.947 -2.368", "H -2.115 -0.652 1.063", "H -0.037 -2.118 -1.765", "H -1.191 1.686 2.469", "H 0.126 -2.689 0.508", "H -0.983 -2.222 2.275", "H -1.037 -0.786 2.839", "H 1.058 -2.234 1.643", "H 1.778 -1.057 -2.587"], "the products' complex": ["C 2.513 0.147 -1.970", "Si 1.361 0.128 -0.497", "N 2.804 0.665 0.745", "N -0.166 -0.361 -1.706", "N -1.475 -1.797 1.104", "Si -2.310 -3.109 0.331", "O -1.124 3.360 0.210", "P -0.872 1.923 0.619", "O -0.669 1.727 2.120", "O -1.919 0.940 0.067", "O 0.544 1.525 -0.094", "O -3.282 1.652 -2.120", "O 1.143 -1.237 0.412", "O 1.482 0.865 3.345", "H 2.254 1.001 -2.619", "H 2.378 -0.766 -2.573", "H 3.577 0.232 -1.707", "H 3.563 -0.023 0.775", "H 3.227 1.559 0.483", "H -0.194 -1.349 -1.970", "H -0.149 0.180 -2.575", "H 1.782 1.591 3.911", "H -3.753 -3.227 0.682", "H -1.642 -4.377 0.713", "H -2.209 -2.905 -1.135", "H -1.045 -0.110 -1.224", "H 2.443 0.764 1.711", "H -3.184 2.613 -2.196", "H -2.767 1.415 -1.298", "H 0.659 1.214 2.885", "H 0.209 -1.544 0.597", "H -1.782 -0.843 0.852", "H -1.397 -1.855 2.121"], "intermediate 3": ["C -2.501 1.209 -0.298", "Si -0.744 0.622 -0.048", "N 0.056 2.254 -0.870", "N -1.383 -1.130 0.671", "N 0.115 0.961 1.421", "Si 0.151 0.235 2.989", "O 1.400 -1.931 -0.231", "P 0.950 -1.433 -1.606", "O 0.144 -2.476 -2.379", "O 2.083 -0.823 -2.426", "O -0.086 -0.211 -1.334", "O 2.895 1.400 -1.106", "O 3.382 -0.555 0.899", "O -2.428 -2.571 -1.709", "H -2.572 2.292 -0.477", "H -3.122 0.966 0.580", "H -2.944 0.693 -1.166", "H 1.082 2.134 -0.947", "H -0.128 3.125 -0.364", "H -1.932 -1.601 -0.070", "H -1.973 -1.105 1.507", "H 0.703 1.793 1.390", "H 0.804 -1.101 2.996", "H 0.910 1.139 3.886", "H -1.218 0.038 3.538", "H -0.586 -1.754 0.848", "H -0.296 2.385 -1.822", "H 3.118 0.951 -0.265", "H 2.621 0.631 -1.676", "H 3.235 -0.559 1.856", "H 2.623 -1.084 0.511", "H -1.470 -2.539 -2.003", "H -2.890 -1.954 -2.295"], "saddle 4": ["C -2.018 1.600 -0.517", "Si -0.715 0.913 0.636", "N 0.697 2.025 0.833", "N -1.655 1.991 2.180", "N -0.933 -0.496 1.617", "Si -0.430 -2.097 1.205", "O 2.350 -0.554 -1.727", "P 1.093 0.308 -1.781", "O 0.298 0.143 -3.058", "O 1.459 1.823 -1.538", "O 0.198 -0.070 -0.528", "O -1.737 -1.634 -2.867", "O 3.501 -0.543 0.723", "O 2.066 -3.233 -1.834", "H -3.029 1.386 -0.133", "H -1.938 1.184 -1.530", "H -1.924 2.697 -0.588", "H 1.455 1.603 1.378", "H 0.512 2.943 1.240", "H -1.749 2.986 1.953", "H -1.149 1.941 3.069", "H -1.451 -0.426 2.490", "H 1.042 -2.280 1.123", "H -0.913 -2.970 2.312", "H -1.025 -2.623 -0.051", "H -2.604 1.650 2.361", "H 1.182 2.069 -0.440", "H -0.990 -0.982 -2.934", "H -1.651 -1.997 -1.972", "H 3.085 -0.544 -0.179", "H 2.893 -1.070 1.262", "H 2.152 -2.244 -1.791", "H 1.928 -3.502 -0.914"]}, "run_times": ["search by a learned potential (OrbMol-v2) plus a model of solvation (33 atoms): 872 s on 32 vCPUs (AMD EPYC).", "convergence of saddles, with the descents to their ends, by B3LYP-D4 in C-PCM water, in PySCF, 13 runs (33 atoms): 527 to 1,460 s each on 16 vCPUs (AMD EPYC, Intel Xeon).", "relaxation of the lowest candidates by B3LYP-D4 in C-PCM water, in PySCF, 5 runs (33 atoms): 538 to 1,021 s each on 16 vCPUs (AMD EPYC, Intel Xeon).", "vibrations by B3LYP-D4 in C-PCM water, in PySCF, 9 runs (33 atoms): 866 to 1,343 s each on 32 vCPUs (AMD EPYC, Intel Xeon).", "def2-TZVPD single points in PySCF, in four functionals in SMD water, and in ωB97M-V also in C-PCM and a vacuum, 14 runs (33 atoms): 718 to 1,242 s each on 8 vCPUs (AMD EPYC, Intel Xeon).", "search by a learned potential (OrbMol-v2) plus a model of solvation, 6 runs (16 to 18 atoms): 93 to 438 s each on 16 vCPUs (AMD EPYC, Intel Xeon).", "relaxation of the lowest candidates by B3LYP-D4 in C-PCM water, in PySCF, 4 runs (7 to 17 atoms): 19 to 327 s each on 4 vCPUs (AMD EPYC).", "vibrations by B3LYP-D4 in C-PCM water, in PySCF, 3 runs (16 to 18 atoms): 150 to 272 s each on 16 vCPUs (AMD EPYC).", "search by a learned potential (OrbMol-v2) plus a model of solvation, 2 runs (7 to 8 atoms): 22 to 161 s each on 4 vCPUs (AMD EPYC).", "vibrations by B3LYP-D4 in C-PCM water, in PySCF, 2 runs (7 to 8 atoms): 32 to 79 s each on 4 vCPUs (AMD EPYC).", "relaxation of the lowest candidates by B3LYP-D4 in C-PCM water, in PySCF (18 atoms): 311 s on 8 vCPUs (AMD EPYC).", "def2-TZVPD single points in PySCF, in four functionals in SMD water, and in ωB97M-V also in C-PCM and a vacuum, 5 runs (7 to 18 atoms): 45 to 372 s each on 4 vCPUs (AMD EPYC)."]}